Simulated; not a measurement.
{"formula": "Ba(BF4)2", "space_group": "C2/m", "property": "point defect", "of": {"defect": "O on F's site", "site": ["F", "4i", 0.4004, 0, 0.0686]}, "method": {"name": "r²SCAN supercell at one k-point, searched from several starting structures in PBEsol, corrected for its size, and set against HSE06's band edges", "program": "VASP 6.6.1, with our DFT code for the band edges and the permittivity, and pydefect 0.10.1 for the correction", "known_error": "Twenty-four acceptors' levels were 0.26 eV from measured ones on average, and mostly too deep; formation energies were 0.5 eV off for Schottky and Frenkel pairs, nearly all in halides, and a like calculation of neutral oxygen vacancies was 0.8 eV off."}, "notes": ["Only the nearest neighbours are listed, so longer bonds may be left out.", "The remaining notes are on the crystal's structure and ground state.", "The gap of a halide in r²SCAN is typically 25 to 35% too narrow, by our tests."], "caution": "Some of these results are doubtful; see the notes after them.", "structure": {"cell": {"a": 12.531, "b": 5.024, "c": 4.746, "beta": 111.95}, "sites": [["Ba", "2a", 0, 0, 0], ["B", "4i", 0.3481, 0, 0.2873], ["F", "4i", 0.2293, 0, 0.1421], ["F", "4i", 0.4004, 0, 0.0686], ["F", "8j", 0.1153, 0.2711, 0.5345]], "relaxed_in": "r²SCAN", "starting_structure": "a measured one from the Crystallography Open Database"}, "values": {"stable_charges": null, "transition_levels": null, "formation_energy_with_fermi_level_at_valence_band_top_eV": null, "formation_energy_with_fermi_level_in_mid_gap_eV": null}, "ground_state": {"method": "r²SCAN", "program": "our DFT code", "energy_above_hull_meV_per_atom": 0, "magnetic_order": "none"}, "notes_on_the_results": {"notes": ["Charges from +3 to −1 were calculated, in a supercell of 55 atoms whose images lie 9.5 Å apart. There, at one mean-value k-point, away from Γ, VASP relaxed 17 defect structures with PBEsol, and then, with r²SCAN, the best at each charge that the defect held. A relaxation stops, often at its first step in the second functional, once it is predicted to gain under 4 meV more in the first or 8 meV in the second, and that gain is counted. One that runs out of steps may have up to 50 meV left. The size correction (after Kumagai and Oba) uses a static permittivity of 5.1 to 7.6 by axis. Of three sites it is on the one that is lowest at a charge of −1, by 0.01 and 0.40 eV in PBEsol. Its other charges were started only there, and on another site its levels may differ.", "The band edges are HSE06's, by our DFT code, 10.6 eV apart. Aligned by the mean electrostatic potential, HSE06's valence-band top lies 1.16 eV below r²SCAN's, and its conduction-band bottom 0.30 eV above r²SCAN's, whose gap is 9.16 eV with the supercell's settings. Unless it is said below, a deep level stays put while those edges move, so its depth changes by that edge's shift.", "The defect's levels aren't settled, since at a charge of +3 and +2 the whole cell rearranged. Started from the same rearrangement, the perfect supercell gains nothing that matters in PBEsol, so the rearrangement is the defect's own, and reaches too far for this cell.", "The study goes on without counting those runs of the defect, so none of the numbers below is settled. That leaves no calculated state at a charge of +3 and +2, though one there may be stable. It may lie far lower, so any formation energy below may be far too high, and any charge beyond those that were calculated is a guess. As the Fermi level rises through the gap, the defect's charge goes from +1 to 0, then −1. (+1/0) lies 1.84 eV above the valence-band top and 8.78 eV below the conduction-band bottom. (0/−1) lies 4.65 eV above the valence-band top and 5.97 eV below the conduction-band bottom. A missing state could only deepen the acceptor level.", "At a charge of −1, it has 1 B at 1.35 Å, where F had 1 B at 1.42 Å. At a charge of 0, with one unpaired electron and 87% of the atoms' spin on one O, it has 1 B at 1.46 Å, where F had 1 B at 1.42 Å. At a charge of +1, it has 1 F at 1.49 Å and 1 B at 1.51 Å, where F had 1 B at 1.42 Å, and lies 1.0 Å off the site, and one F atom has moved 0.8 Å towards the defect's site.", "Formation energy, not settled: 1.28 eV with the Fermi level in mid-gap (0.10 eV at the valence-band top and −4.03 eV at the conduction-band bottom), under the conditions of growth that favour the defect most, with chemical potentials, counted from the elements at 0 K, of −1.10 eV for O and −2.69 eV for F, in equilibrium with O₂ gas at 1000 K and 1 bar, solid BaBOF₃ and solid BaB₄O₆F₂ from OQMD. Where the energy is below zero, the defect would form until it had moved the Fermi level.", "At a charge of 0 the defect can capture an electron from the conduction-band bottom, which frees 5.97 eV. Its luminescence isn't settled, since its levels aren't, so these numbers are only for information. The atoms then move, by 6.2 amu^½ Å in mass-weighted distance, and give 2.12 eV to phonons, so the emission peaks at 3.85 eV. Of that relaxation, 0.81 eV is the correction for the cell's size, mostly for the ions' polarisation beyond it. The motion and its forces are only those within the cell. By the forces that set off that motion, the phonons' mean energy is 86 meV, and so the Huang–Rhys factor is 25. That makes the band 1.00 eV wide at half its height in the cold, and 1.04 eV at 300 K. The two states' parabolas cross 1.7 eV up, which is the classical barrier to capture without light. Any error in HSE06's gap passes into these energies.", "At a charge of +3 and +2 at least one starting structure didn't settle, or rearranged the whole cell, and is left out.", "These further numbers aren't settled. States at a charge of +3 and +2 aren't counted, since the whole cell rearranged. If they are counted, then by r²SCAN's own states, at +3, +2, +1, 0 and −1, (+3/+2) lies 0.13 eV above the valence-band top, and (+2/+1) lies 1.38 eV above the valence-band top."]}, "run_times": {"this_property": ["Our DFT code, r²SCAN single point (11 atoms, 64 k-points): 7 s on 4 vCPUs (AMD EPYC).", "Our DFT code, HSE06 single point with band energies (11 atoms, 32 k-points, bands at 1 k-point): 20 s on 16 vCPUs (AMD EPYC).", "Our DFT code, r²SCAN single point with band energies (11 atoms, 147 k-points, bands at 4 k-points): 12 s on 4 vCPUs (AMD EPYC).", "Our DFT code, r²SCAN DFPT Γ-point phonons, permittivity and Born charges with their ground state (11 atoms, 64 k-points, further k-points of its own for the field's response): 14 s on 16 vCPUs (AMD EPYC).", "pydefect, finite-size charge corrections, 22 runs: 2 to 3 s each on 4 vCPUs, summing to 47 s.", "Its runs, timed or not, include those on the perfect crystal, and any on an element, but not those behind its hull of competing phases."]}}